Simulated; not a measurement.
{"formula": "YGaIrO6", "space_group": "P-31c", "property": "dielectric response", "method": {"name": "r²SCAN finite displacements for the vibrations and the Born charges, by forces and Berry phases, and HSE06 perturbation theory for the electronic permittivity, at 0 K, in its magnetic order and averaged over that order's domains", "program": "dft", "known_error": "In our tests of this method on magnetic insulators in which HSE06 gave a value, most of them with a U, the electronic permittivity was typically 5% from the measured one (12 crystals, whose mean errors reached 10%), and the static one typically 7% (15, many measured at room temperature, whose mean errors reached 21%), but no tested crystal had a moment on a 4d or 5d metal."}, "notes": ["Perturbation theory here doesn't take r²SCAN with spin, so the electronic permittivity is HSE06's, on the same structure.", "The indices and the reflectance, at normal incidence, hold well below the gap and above the vibrations, and the polarisability is by Clausius and Mossotti's relation. A single permittivity is a mean over directions, and the single index and the reflectance follow from the mean electronic permittivity. The principal indices are listed lowest first, and the birefringence is their spread.", "Tensors have x along a and y in the plane of a and b, and a Born tensor is that of the atom at its site's listed position, with a row for each direction of the field.", "The listed frequencies are harmonic, at Γ and transverse, with each degenerate set given once. Stability away from Γ wasn't calculated.", "The values leave out spin–orbit coupling.", "The remaining notes are on the crystal's structure and ground state.", "The magnetic orders were compared without spin–orbit coupling, which is strong on Ir, and can change which is lowest.", "r²SCAN can choose the wrong magnetic order, or give one to a crystal that really has none."], "caution": "Some of these results are doubtful; see the notes after them.", "values": {"static_permittivity": 21.2, "electronic_permittivity": 6.04, "ionic_permittivity": 15.2, "refractive_index": 2.46, "principal_refractive_indices": [2.261, 2.549, 2.549], "birefringence": 0.288, "reflectance_below_the_gap": 0.178, "electronic_polarisability_Å3_per_formula_unit": 16.3, "static_permittivity_tensor": [[23.1, 0, 0], [0, 23.1, 0], [0, 0, 17.6]], "electronic_permittivity_tensor": [[6.5, 0, 0], [0, 6.5, 0], [0, 0, 5.11]], "born_charges_e": [{"site": "Y", "mean": 4.79, "tensor": [[4.16, -1.26, 0], [1.26, 4.16, 0], [0, 0, 6.04]]}, {"site": "Ga", "mean": 3.39, "tensor": [[4.62, 0, 0], [0, 4.62, 0], [0, 0, 0.93]]}, {"site": "Ir", "mean": 6.46, "tensor": [[7.12, 0, 0], [0, 7.12, 0], [0, 0, 5.14]]}, {"site": "O", "mean": -2.44, "tensor": [[-2.46, -1.06, -0.5], [-0.66, -2.84, -1.04], [-0.12, -1.28, -2.02]]}], "infrared_active_frequencies_cm-1": [133, 133, 158, 163, 212, 268, 285, 307, 402, 453, 479, 576, 596, 608], "permittivity_that_each_adds": [0.24, 1.33, 2.63, 2.64, 0.37, 2.55, 0.21, 0.64, 0.74, 0.42, 2.21, 0.04, 0.66, 0.54], "other_optical_frequencies_cm-1": [90, 113, 140, 224, 240, 280, 316, 319, 333, 367, 420, 477, 493, 583, 584, 598, 629, 724, 732, 744], "highest_polar_longitudinal_frequency_cm-1": 734}, "structure": {"cell": {"a": 5.103, "c": 9.691}, "sites": [["Y", "2b", 0, 0, 0], ["Ga", "2c", "1/3", "2/3", 0.25], ["Ir", "2d", "2/3", "1/3", 0.25], ["O", "12i", 0.0074, 0.364, 0.6407]], "relaxed_in": "r²SCAN", "starting_structure": "a calculated one from the Alexandria database"}, "ground_state": {"method": "r²SCAN", "program": "dft", "energy_above_hull_meV_per_atom": 34, "magnetic_order": "antiferromagnetic", "kind_of_order_is_decided_in_this_method": false}, "notes_on_the_results": {"notes": ["Of the 15.2 that the ions add to the mean permittivity, 2.64 comes from the vibration at 163 cm⁻¹ (kinetic energy 78% Y and 11% Ir), 2.63 from that at 158 cm⁻¹ (65% Y and 29% O) and 2.55 from that at 268 cm⁻¹ (51% Ga and 43% O). The lowest vibration that adds 0.1 or more is at 133 cm⁻¹ (69% Ga and 28% Ir), and adds 0.24. The polar vibrations' mean frequency, weighted by what each adds and taken over inverse squares, is 204 cm⁻¹.", "The lowest optical vibration's kinetic energy is 55% Ir, 24% O and 21% Ga, and the highest one's 100% O.", "Where the gap without exact exchange is narrow or closed, as it is here, HSE06's electronic permittivity can be far off.", "Whether it has a gap depends on its magnetic state, since it is a metal in at least one other that was tried.", "The structure's symmetry forbids piezoelectricity.", "For comparison, the crystal was relaxed again and calculated wholly in PBEsol, with a U of 2.5 eV on Ir. Its volume there is 0.6% smaller. Its gap on the k-mesh is then 0.32 eV. That gives a mean electronic permittivity of 11.22 and a static one of 26.3, with the lowest vibration at 89 cm⁻¹. That relaxation, and any run in PBEsol with phonons or Berry phases, count in this record's times, but not in its values.", "The remaining notes are on the crystal's structure and ground state.", "The magnetic order is undecided, since the states that were compared may fill their orbitals differently.", "Without a U, the gap in r²SCAN of a compound with moments on an open d shell can be several times too narrow."]}, "run_times": {"this_property": ["r²SCAN finite-difference Γ-point phonons with their ground state (36 atoms, 90 k-points, spin-polarised): 60 min on 16 vCPUs (Intel Xeon).", "r²SCAN single point with Berry-phase polarisation, 28 runs (36 atoms, 160 k-points, spin-polarised): 63 s to 4.2 min each on 16 vCPUs, summing to 76 min.", "HSE06 single point (36 atoms, 24 k-points, spin-polarised): 3.3 min on 16 vCPUs (Intel Xeon).", "HSE06 DFPT permittivity and Born charges with their ground state (36 atoms, 24 k-points, further k-points of its own for the field's response, spin-polarised): 38 min on 32 vCPUs (Intel Xeon).", "PBEsol+U single point, 6 runs (36 atoms, 24 k-points, spin-polarised): 29 to 56 s each on 4 vCPUs (AMD EPYC), summing to 4.5 min.", "PBEsol+U single point, 2 runs (36 atoms, spin-polarised): 21 s (90 k-points) and 26 s (96 k-points) on 16 vCPUs (AMD EPYC).", "PBEsol+U search for the lowest filling of the orbitals (36 atoms, 6 k-points, spin-polarised, light settings): 11 s on 4 vCPUs (AMD EPYC).", "PBEsol+U relaxation (36 atoms, 54 k-points, spin-polarised, 5 steps): 38 s on 16 vCPUs (AMD EPYC).", "PBEsol+U single point with band energies, 2 runs (36 atoms, 90 k-points, spin-polarised): 40 s (bands at 36 k-points) and 74 s (bands at 122 k-points) on 16 vCPUs (AMD EPYC).", "PBEsol+U DFPT Γ-point phonons, permittivity and Born charges with their ground state (36 atoms, 90 k-points, further k-points of its own for the field's response, spin-polarised): 15 min on 16 vCPUs (AMD EPYC).", "Together these used 62 vCPU-hours."]}}